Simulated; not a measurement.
{"formula": "Ba3Zn2Sn3", "space_group": "Cmcm", "property": "plasma frequency and Fermi velocity", "method": {"name": "r²SCAN", "program": "The DFT code and BoltzTraP2 26.3.1", "known_error": "In our tests on 28 metals, its plasma frequencies missed the measured ones by 13% in the median and were mostly too high, most of all in the magnets Fe and FeSn, at 1.7 and 2.6 times the measured."}, "notes": ["BoltzTraP2 interpolated the bands from 207 irreducible k-points. The sums over the Fermi surface are at 300 K, without spin–orbit coupling. The plasma frequency is Drude's, unscreened. All electrons are taken to have one mean free path λ, which isn't calculated. Correlations that make electrons heavier are left out."], "structure": {"cell": {"a": 4.737, "b": 12.815, "c": 17.752}, "sites": [["Ba", "4c", 0, 0.0481, 0.25], ["Ba", "8f", 0, 0.3512, 0.0958], ["Zn", "8f", 0, 0.3648, 0.6214], ["Sn", "4c", 0, 0.7608, 0.25], ["Sn", "8f", 0, 0.0811, 0.0558]], "relaxed_in": "r²SCAN", "starting_structure": "a calculated one from the Alexandria database"}, "values": {"plasma_frequency_eV": 1.82, "rms_fermi_velocity_1e5_m_per_s": 2.86, "resistivity_times_mean_free_path_1e-16_ohm_m2": 49.3, "lowest_plasma_frequency_eV": 1.09, "highest_plasma_frequency_eV": 2.6, "resistivity_times_mean_free_path_along_best_axis_1e-16_ohm_m2": 26.8, "resistivity_times_mean_free_path_along_worst_axis_1e-16_ohm_m2": 106}, "ground_state": {"method": "r²SCAN", "program": "dft", "energy_above_hull_meV_per_atom": 78, "magnetic_order": "none"}, "notes_on_the_results": {"notes": ["The plasma frequency is 2.60 eV along a, 1.42 along c and 1.09 along b, with a root mean square of 1.82. On their own k-mesh, these sums have 0.52 states per eV and atom at the Fermi level.", "The resistivity times λ is 26.8 × 10⁻¹⁶ Ω m² along a, 71.3 along c and 106 along b, with a harmonic mean of 49.3."]}, "run_times": {"this_property": ["r²SCAN single point with band energies, 5 runs (16 atoms, 96 k-points): from 19 s (bands at 40 k-points) to 93 s (bands at 320 k-points) on 16 vCPUs, summing to 4.5 min.", "BoltzTraP2, band interpolation and Boltzmann transport, 3 runs (16 atoms, 6 bands): from 2 s (40 irreducible k-points) to 3 s (207 irreducible k-points) on 4 vCPUs (Intel Xeon), summing to 7 s.", "Together these used 73 vCPU-minutes."]}}